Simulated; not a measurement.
{"formula": "CuAlTe2", "space_group": "I-42d", "property": "relaxed structure and ground state", "method": {"name": "LAK", "program": "VASP 6.6.1", "in_general": "The crystal is relaxed with density functional theory in VASP, a plane-wave PAW code, using LAK, a meta-GGA functional, with spin. DFT starts from a learned potential's guess (PET-MAD or PET-OMat) where that lies near the starting structure, and from the starting structure too where the guess goes far. A few collinear magnetic orders are tried wherever a moment survives, and the relaxation keeps the starting symmetry unless such an order lowers it. All this is at 0 K, for perfectly ordered crystals, without zero-point energy, spin–orbit coupling, a Hubbard U or long-range dispersion forces. VASP gives the energies, forces and stresses, and our own optimiser moves the atoms and the cell, with the stress corrected for the finite cutoff.", "caveats": ["Spin–orbit coupling, which is left out, may narrow this gap. In our tests on 257 tellurides, pooled over methods from PBE and r²SCAN to hybrids and G₀W₀, it took 0.2 eV off the gap in the median, and up to 0.6."]}, "values": {"volume_Å3_per_atom": 28.83, "density_g_per_cm3": 4.98, "formation_energy_eV_per_atom": -0.415, "band_gap_eV": 1.58, "least_direct_gap_eV": 1.58, "magnetic_order": "none"}, "structure": {"cell": {"a": 6.154, "c": 12.178}, "sites": [["Cu", "4a", 0, 0, 0], ["Al", "4b", 0, 0, 0.5], ["Te", "8d", 0.2456, 0.25, 0.125]], "relaxed_in": "LAK", "starting_structure": "a calculated one from the Materials Project", "before_relaxation": {"space_group": "I-42d", "cell": {"a": 6.035, "c": 12.012}, "sites": [["Cu", "4a", 0, 0, 0], ["Al", "4b", 0, 0, 0.5], ["Te", "8d", 0.2416, 0.25, 0.125]]}}, "measured": ["Measured at an unlisted temperature: a = 5.976 Å and c = 11.804 Å (Hahn et al., Zeitschrift für anorganische und allgemeine Chemie 271, 153, 1953; COD 1542203). The relaxed volume is 9.4% larger. Only the cell is compared, since that entry's coordinates are uncertain."], "notes_on_the_results": {"notes": ["Relaxed CuAlTe₂: space group I-42d, 8 atoms in the primitive cell, 28.83 Å³ per atom, 4.98 g/cm³", "Neighbours: Cu has 4 Te at 2.64 Å [CuTe₄ tetrahedron]. Al has 4 Te at 2.67 Å [AlTe₄ tetrahedron]. Te has 2 Cu at 2.64 Å and 2 Al at 2.67 Å.", "Formation energy: −0.415 eV per atom, from fcc Cu (space group Fm-3m), fcc Al (space group Fm-3m) and trigonal Te (space group P3_121).", "Magnetism: no moments survive from a start with parallel spins.", "Band gap (LAK): 1.58 eV, direct, at Γ. Spin–orbit coupling, which is left out, may narrow this gap. In our tests on 257 tellurides, pooled over methods from PBE and r²SCAN to hybrids and G₀W₀, it took 0.2 eV off the gap in the median, and up to 0.6."]}, "run_times": {"this_calculation": ["VASP, LAK single point, 2 runs (8 atoms): 2.0 min (3×3×3 k-mesh, spin-polarised, light settings) and 2.9 min (5×5×5 k-mesh) on 4 vCPUs (AMD EPYC).", "The learned potential PET-OMat, finite-difference Hessian to precondition DFT's relaxation (8 atoms): 13 s on 4 vCPUs (AMD EPYC).", "VASP, LAK relaxation (8 atoms, 3×3×3 k-mesh, 4 steps): 5.3 min on 4 vCPUs (AMD EPYC).", "VASP, LAK single point with band energies (8 atoms, 36 k-points, bands at 62 k-points): 6.1 min on 4 vCPUs (AMD EPYC).", "Together these used 66 vCPU-minutes."]}}